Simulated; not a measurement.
{"formula": "Ce3MnBi5", "space_group": "P6_3/mcm", "property": "plasma frequency and Fermi velocity", "method": {"name": "r²SCAN+rVV10", "program": "The DFT code and BoltzTraP2 26.3.1", "known_error": "In our tests on 28 metals, its plasma frequencies missed the measured ones by 13% in the median and were mostly too high, most of all in the magnets Fe and FeSn, at 1.7 and 2.6 times the measured."}, "notes": ["BoltzTraP2 interpolated the bands from 1575 irreducible k-points. The sums over the Fermi surface are at 300 K, without spin–orbit coupling. The plasma frequency is Drude's, unscreened. All electrons are taken to have one mean free path λ, which isn't calculated. Correlations that make electrons heavier are left out.", "These are the figures of the magnetic order that is given, and can change much with that order.", "Where Ce's 4f states lie at the Fermi level, their correlation can make the real velocity and plasma frequency far lower.", "The remaining notes are on the crystal's structure and ground state.", "r²SCAN leaves the 4f electron of trivalent Ce at the Fermi level, which can make an insulator a metal. A partly filled 4f shell has several states in r²SCAN, and a calculation can end in one that is up to 0.1 eV per atom above the lowest.", "r²SCAN+rVV10 can give a metal moments that are too large, or that the real one lacks, and can choose the wrong order."], "structure": {"cell": {"a": 9.625, "c": 6.433}, "sites": [["Ce", "6g", 0.3799, 0, 0.25], ["Mn", "2b", 0, 0, 0], ["Bi", "4d", "1/3", "2/3", 0], ["Bi", "6g", 0.7431, 0, 0.25]], "relaxed_in": "r²SCAN+rVV10", "starting_structure": "a measured one from the Crystallography Open Database"}, "values": {"plasma_frequency_eV": 3.03, "rms_fermi_velocity_1e5_m_per_s": 4.14, "resistivity_times_mean_free_path_1e-16_ohm_m2": 29.0, "lowest_plasma_frequency_eV": 2.11, "highest_plasma_frequency_eV": 4.32, "resistivity_times_mean_free_path_along_best_axis_1e-16_ohm_m2": 17.1, "resistivity_times_mean_free_path_along_worst_axis_1e-16_ohm_m2": 44.6, "spin_polarisation_of_current_percent": -52}, "ground_state": {"method": "r²SCAN+rVV10", "program": "dft", "energy_above_hull_meV_per_atom": 25, "magnetic_order": "ferromagnetic"}, "notes_on_the_results": {"notes": ["The plasma frequency is 2.11 eV in the ab plane and 4.32 along c, with a root mean square of 3.03.", "The resistivity times λ is 44.6 × 10⁻¹⁶ Ω m² in the ab plane and 17.1 along c, with a harmonic mean of 29.0.", "The mean plasma frequency is 1.48 eV for the majority spin and 2.65 eV for the minority spin, which add in squares. In these sums the two spins have 0.46 and 0.13 states per eV and atom, with root-mean-square velocities of 2.30 and 7.61 × 10⁵ m/s. With one relaxation time, the current's spin polarisation is 52%, in favour of the minority spin."]}, "run_times": {"this_property": ["r²SCAN+rVV10 single point with band energies, 15 runs (18 atoms, 200 k-points, spin-polarised): from 2.4 min (bands at 20 k-points) to 9.6 min (bands at 264 k-points) on 16 vCPUs (AMD EPYC), summing to 78 min.", "BoltzTraP2, band interpolation and Boltzmann transport, 6 runs (18 atoms, 21 bands): from 5 s (20 irreducible k-points) to 34 s (1,575 irreducible k-points) on 4 vCPUs, summing to 79 s.", "Together these used 21 vCPU-hours."]}}